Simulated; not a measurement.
{"formula": "Mg2ZrPt3", "space_group": "P-3m1", "property": "optical response and colour of a metal", "method": {"name": "r²SCAN", "program": "dft", "known_error": "In our tests on 21 metals, its reflectance near 633 nm missed the measured one by 4 percentage points in the median, but by 19 to 28 in copper, TiN and AuAl₂, and in an earlier test by 38 in VN."}, "notes": ["The spectrum is that of independent particles, without local fields or spin–orbit coupling. The free electrons' damping isn't calculated, but taken as 0.1 eV. The transitions between bands are smeared by 0.1 eV, and their lifetimes, which would smooth peaks and dips, are left out.", "A reflectance is a flat surface's at normal incidence, and the colour is that of its mirror reflection in daylight. They and ε are means over polarisations. The film is free-standing and has that mean ε, and the sunlight is AM1.5G. The sphere is far smaller than the wavelength, and a value for a range is a mean over photon energy.", "The lowest plasmon is taken as the first energy at which ε₁ rises through zero with an ε₂ under 2, or under 5 if that zero is sharp. The strongest peak of energy loss can lie far higher. Over 8 eV ε₁ often grazes zero, so the plasmon can be many eV wide, and another zero could have counted. Its energy hasn't been tested against measurement."], "structure": {"cell": {"a": 4.579, "c": 11.122}, "sites": [["Mg", "1a", 0, 0, 0], ["Mg", "1b", 0, 0, 0.5], ["Mg", "2d", "1/3", "2/3", 0.1579], ["Zr", "2d", "1/3", "2/3", 0.6694], ["Pt", "2c", 0, 0, 0.2489], ["Pt", "2d", "1/3", "2/3", 0.4121], ["Pt", "2d", "1/3", "2/3", 0.9137]], "relaxed_in": "r²SCAN", "starting_structure": "a calculated one from the Alexandria database"}, "values": {"unscreened_plasma_energy_of_free_electrons_eV": 5.46, "polarisation_of_plasmon_and_onset": "none, as they are those of the mean ε", "lowest_plasmon_eV": 12.88, "interband_onset_eV": null, "reflectance_percent": {"450 nm": 40, "550 nm": 52, "633 nm": 66, "650 nm": 68}, "permittivity_at_633_nm": {"ε1": -8.4, "ε2": 8.8}, "interband_ε2": {"0.5 eV": 121, "0.75 eV": 48, "1 eV": 24, "1.25 eV": 14, "1.5 eV": 11, "2 eV": 8.2, "3 eV": 8.3, "5 eV": 8.6}, "plasmonic_quality_−ε1/ε2_at_633_nm": 0.96, "colour_CIELAB": {"L*": 78, "a*": 5, "b*": 14, "C*": 15}, "sunlight_absorbed_by_an_opaque_piece_percent": 31, "daylight_through_a_10_nm_film_percent": 43, "width_of_hyperbolic_range_eV": 0.0, "absorption_of_a_small_sphere_in_water_um2_per_um3": {"400 to 700 nm": 27, "700 to 1350 nm": 3.9}, "mean_interband_ε2_from_800_to_2500_nm": 34}, "ground_state": {"method": "r²SCAN", "program": "dft", "energy_above_hull_meV_per_atom": 36, "magnetic_order": "none"}, "notes_on_the_results": {"notes": ["The free electrons' plasma energy is 5.46 eV (5.5 across c and 5.4 along c). The mean ε₁ first rises through zero at 2.83 eV, but with an ε₂ of 7.9 that is too damped to count as a plasmon. The lowest zero that is sharp, or has little loss, is the plasmon at 12.88 eV.", "Up to 8 eV, the mean ε₂ of the transitions between bands has a local peak of 9.8 at 4.6 eV. It is already over 1 at 0.3 eV, the lowest energy that is looked at, so no onset is given. A clear window, in which it stays under 1 just above the plasmon, is looked for only where the plasmon lies under 5 eV.", "At 633 nm, depending on the polarisation, it reflects 65% across c and 67% along c, a contrast of 2 points.", "The absorption of a small sphere of it in water has no strong, clear peak between 0.5 and 5 eV, but rises to 57 μm² per μm³ by 5 eV. The sphere's plasmon needs ε₁ near −3.5 and a small ε₂.", "From 2.68 eV to 2.90 eV, ε₁ is negative for one polarisation and positive for another. But to count as hyperbolic it has to be larger in size than ε₂ in both, and no such range is 0.05 eV wide. Within that stretch it comes nearest at 2.78 eV, where ε is −1.1 + 7.8i across c and 1.1 + 8.2i along c."]}, "run_times": {"this_property": ["r²SCAN single point with independent-particle optics (12 atoms, 400 k-points, 188 bands, k·p interpolation between the k-points): 2.2 min on 4 vCPUs (AMD EPYC)."]}}